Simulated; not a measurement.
{"material": "amorphous SiO₂/largely crystalline HfO₂ with an oxide layer of 50% Dy and 50% Sr", "family": "dipole layers between amorphous silica and largely crystalline hafnia", "design": {"dopant": "Dy", "codopant": "Sr", "share": 50}, "added_cations_1e14_per_cm2": {"Dy": 3.63, "Sr": 3.63}, "method": "Learned potentials made this structure. NEP89 quenched the two films, and PET-MAD relaxed them, and then, with every mass set to 25 u, melted the middle of the stack at 5000 K, held it at 3200 K for 4.5 ps, cooled it to 1400 K in 9 ps and then to 100 K, and relaxed it. r²SCAN in our DFT code at 500 eV (PAW, Γ point, dipole correction) then relaxed it for up to 12 steps, towards 0.12 eV/Å. Atoms tagged 0 stayed where the potentials put them, and those tagged 2 moved as one body. The undoped stacks' and crystalline oxides' values were calculated beforehand in our DFT code, with the same PAW files. A threshold shift is the vacuum step of a blank, which is the same stack with a layer of HfO₂, less this stack's. The learned potential is poor for open 4f shells, so it melted Y in place of Dy, and only the DFT relaxation tells the two apart. There Dy is trivalent, with its 4f electrons held in the core, so their levels are left out of the gap.", "check_against_measurements": "This method missed its check: for six elements, differences between mean shifts were 0.32 V off, where 0.25 was allowed and predicting no change gives 0.44. That supports a large change's direction, and not its size. The other quantities are unchecked. Measured with Dy alone, in other stacks: about −0.25 V from a 1 nm cap, of which an unknown share reached the interface (Van Elshocht et al., Journal of Vacuum Science and Technology B 27, 209, 2009). Measured with Sr alone, in other stacks: the most negative of five caps of unknown dose (Kirsch et al., Applied Physics Letters, 2008), whose shifts were 0.25 to 0.6 V in size (Sivasubramani et al., VLSI Symposium 2007).", "limits": "There is no silicon channel, gate metal or fixed charge, and the layer was put at the interface by hand. The potentials have no explicit long-range electrostatics. PET-MAD's energies favour large dipoles more than r²SCAN's do, so it probably exaggerates differences between layers. The slab's free faces can set its gap. The melt's height is fixed by an assumed volume for each oxide, which the added thickness mostly repeats.", "note": "This is one small glass. Its step scatters from glass to glass by 0.6 to 1.2 V, depending on the layer, so only the mean of many is a prediction. A state's shares are as our DFT code divides it among the atoms, and another division would give other shares.", "caution": "Some of these results are doubtful; see the notes after them.", "zero_of_the_shifts": "The blank only adds HfO₂ to HfO₂, which should shift nothing, yet its vacuum step lies 0.26 ± 0.05 V from that of the stack with no layer, for an unknown cause. So the zero of these shifts is unsure by about that much, and those from the blank were mostly more negative than the measured ones.", "threshold_shift_of_all_cells_V": {"mean": -0.905, "standard_error": 0.085, "cells": 127, "mean_from_the_stack_with_no_layer": -0.65}, "r2SCAN": {"vacuum_step_hafnia_less_silica_eV": 0.027, "slab_gap_eV": 3.678, "highest_filled_state_shares": {"Si": 0.0, "O": 0.95, "Hf": 0.04, "Sr": 0.0, "Dy": 0.01}, "lowest_empty_state_shares": {"Si": 0.26, "O": 0.66, "Hf": 0.01, "Sr": 0.07, "Dy": 0.01}, "threshold_shift_V": -1.822, "largest_force_left_eV_per_angstrom": 0.125, "dopants": {"Dy": {"effective_coordination_number": 5.42, "oxygen_bond_angstrom": 2.263, "share_of_its_oxygens_on_Si": 0.14, "share_of_its_oxygens_on_Hf": 0.81}, "Sr": {"effective_coordination_number": 4.14, "oxygen_bond_angstrom": 2.473, "share_of_its_oxygens_on_Si": 0.5, "share_of_its_oxygens_on_Hf": 0.43}}, "Si_O_Si_bridges": 44, "oxygens_on_one_Si": 7, "O_O_bonds": 0}, "structure_from_the_learned_potentials": {"cell_angstrom": [10.5, 10.5, 29.0], "elements": "Si O O Si O O Si O O O O O O O O O O O Si Si O Si O O O O Si Si O O Si O O Si Si O Si O Si Si O O O O Si Si O O O O O O O Si Si O O O Si Si Si O O Si O O O Si O O O Si O O O O Hf O O O O Hf O O O O Hf O O O O O O Hf O Hf O O Hf O O O O Hf Hf Hf Hf Hf O Hf Hf Hf Hf O Hf Hf Hf O Hf O O O O Hf O Hf O O O O O O O O O O Hf O O Hf O Hf O O O O Sr Dy O O Dy O Sr O O Sr Dy O Sr Dy O O", "tags": "001001101000110110010000100110111011001001111000011011011100100101110101111211211112112222121222212212221121211121221122111221112212122211222112111111111111111111", "positions_angstrom": [[9.808, 4.388, 5.957], [6.827, 3.411, 7.751], [9.544, 5.47, 13.846], [0.954, 9.727, 6.405], [6.502, 7.398, 5.409], [4.815, 6.785, 9.936], [2.945, 4.474, 9.124], [2.878, 5.903, 8.313], [8.604, 7.498, 9.743], [0.759, 0.532, 5.419], [5.803, 4.938, 5.961], [9.678, 7.114, 7.413], [6.166, 4.628, 10.22], [3.844, 1.672, 11.629], [9.866, 4.404, 7.572], [3.137, 8.439, 9.073], [9.244, 1.122, 11.957], [4.779, 7.23, 7.246], [6.358, 0.833, 6.393], [8.707, 10.368, 11.043], [8.28, 4.0, 5.563], [10.03, 7.358, 5.849], [0.396, 3.266, 5.464], [7.738, 0.859, 7.291], [8.054, 4.378, 11.913], [0.888, 8.255, 5.723], [6.811, 3.658, 6.154], [9.938, 7.627, 10.741], [2.58, 9.861, 11.209], [4.859, 0.7, 7.109], [10.41, 3.495, 8.776], [2.919, 7.34, 11.571], [5.001, 0.918, 13.923], [3.263, 0.778, 7.543], [5.866, 3.49, 9.049], [3.206, 4.827, 10.698], [3.914, 7.117, 8.589], [10.159, 9.804, 7.427], [4.647, 2.198, 12.965], [6.037, 6.415, 6.604], [4.265, 3.652, 8.57], [0.85, 2.914, 18.207], [6.526, 2.343, 10.051], [1.519, 3.706, 8.928], [4.027, 6.127, 11.268], [0.844, 1.93, 6.269], [7.196, 6.24, 7.762], [6.655, 10.052, 5.412], [10.175, 5.834, 5.283], [1.247, 1.582, 11.052], [9.961, 6.178, 11.445], [2.39, 1.992, 6.832], [0.848, 7.988, 10.07], [2.696, 0.946, 10.755], [7.415, 8.677, 5.806], [9.523, 8.961, 11.568], [9.432, 3.084, 9.862], [3.102, 0.96, 9.163], [9.21, 0.554, 7.938], [8.287, 7.394, 8.181], [0.196, 1.924, 12.293], [6.299, 2.237, 5.548], [8.869, 8.301, 5.161], [2.349, 8.431, 10.497], [10.222, 1.77, 7.469], [6.141, 2.829, 12.528], [7.214, 10.034, 11.449], [6.87, 3.497, 11.232], [7.6, 8.695, 7.448], [9.063, 0.203, 9.493], [2.43, 9.941, 7.073], [9.56, 4.845, 12.381], [4.226, 8.43, 18.522], [9.214, 7.702, 16.14], [7.19, 7.908, 17.811], [6.247, 9.025, 23.827], [6.333, 4.278, 17.96], [1.397, 8.222, 18.358], [2.748, 9.028, 23.829], [8.114, 5.497, 17.985], [9.684, 4.006, 16.444], [9.041, 5.75, 15.755], [6.216, 0.466, 20.124], [4.493, 6.622, 21.825], [2.644, 2.704, 19.978], [4.701, 5.602, 17.985], [4.491, 2.625, 23.401], [9.745, 6.586, 23.786], [0.995, 9.347, 22.016], [2.745, 3.773, 23.839], [6.29, 5.441, 20.087], [6.242, 1.332, 23.772], [7.978, 0.011, 18.193], [2.745, 10.462, 22.296], [0.987, 1.377, 21.816], [6.247, 10.463, 22.299], [4.491, 1.372, 21.815], [2.917, 10.331, 16.097], [9.746, 10.466, 22.302], [9.747, 9.03, 23.834], [9.664, 5.439, 20.19], [4.496, 9.345, 22.01], [7.995, 1.376, 21.82], [4.497, 7.879, 23.406], [0.921, 1.516, 19.665], [6.107, 9.544, 18.428], [0.992, 2.624, 23.406], [9.698, 4.075, 18.53], [6.24, 3.773, 23.829], [0.829, 6.771, 19.647], [7.857, 6.829, 19.604], [8.165, 1.335, 19.711], [7.998, 7.879, 23.406], [4.998, 3.106, 18.847], [6.243, 5.213, 22.305], [2.744, 5.214, 22.311], [4.653, 6.778, 19.628], [4.82, 7.154, 15.332], [0.996, 7.881, 23.411], [9.743, 1.334, 23.776], [3.042, 3.061, 16.543], [2.68, 0.116, 20.041], [0.87, 0.305, 17.937], [9.745, 5.216, 22.312], [7.998, 6.625, 21.824], [2.688, 9.746, 17.997], [9.797, 0.146, 20.181], [6.27, 8.089, 20.05], [7.996, 4.099, 22.019], [7.999, 9.348, 22.014], [2.78, 5.904, 20.075], [2.745, 6.586, 23.782], [3.982, 3.328, 13.857], [2.741, 1.331, 23.767], [0.994, 4.1, 22.024], [6.248, 6.583, 23.776], [6.642, 7.864, 15.763], [9.563, 7.893, 19.546], [4.49, 4.096, 22.014], [7.993, 2.627, 23.406], [9.742, 3.776, 23.838], [4.294, 1.579, 19.808], [9.741, 2.65, 20.047], [0.991, 6.627, 21.828], [4.471, 0.511, 18.117], [0.62, 1.395, 13.709], [6.901, 7.574, 11.866], [2.745, 4.2, 18.331], [7.788, 2.941, 18.533], [0.028, 3.567, 12.287], [4.529, 1.673, 16.151], [6.901, 8.597, 13.95], [3.948, 9.171, 14.334], [7.128, 5.843, 15.297], [0.8, 5.474, 18.197], [0.938, 2.096, 15.942], [9.745, 9.147, 17.846], [5.968, 9.739, 16.316], [7.396, 0.361, 13.799], [5.112, 5.057, 14.735], [4.992, 6.0, 12.518], [5.917, 3.496, 16.175]]}, "structure_after_r2SCAN": {"cell_angstrom": [10.5, 10.5, 29.0], "elements": "Si O O Si O O Si O O O O O O O O O O O Si Si O Si O O O O Si Si O O Si O O Si Si O Si O Si Si O O O O Si Si O O O O O O O Si Si O O O Si Si Si O O Si O O O Si O O O Si O O O O Hf O O O O Hf O O O O Hf O O O O O O Hf O Hf O O Hf O O O O Hf Hf Hf Hf Hf O Hf Hf Hf Hf O Hf Hf Hf O Hf O O O O Hf O Hf O O O O O O O O O O Hf O O Hf O Hf O O O O Sr Dy O O Dy O Sr O O Sr Dy O Sr Dy O O", "tags": "001001101000110110010000100110111011001001111000011011011100100101110101111211211112112222121222212212221121211121221122111221112212122211222112111111111111111111", "positions_angstrom": [[9.808, 4.388, 5.957], [6.827, 3.411, 7.751], [9.362, 5.41, 13.964], [0.954, 9.727, 6.405], [6.502, 7.398, 5.409], [4.819, 6.801, 9.898], [2.943, 4.48, 9.11], [2.878, 5.903, 8.313], [8.562, 7.488, 9.741], [0.759, 0.532, 5.419], [5.803, 4.938, 5.961], [9.678, 7.114, 7.413], [6.134, 4.654, 10.208], [3.619, 1.638, 11.557], [9.866, 4.404, 7.572], [3.058, 8.402, 9.055], [9.156, 1.125, 11.952], [4.779, 7.23, 7.246], [6.358, 0.833, 6.393], [8.676, 10.345, 11.046], [8.28, 4.0, 5.563], [10.03, 7.358, 5.849], [0.396, 3.266, 5.464], [7.738, 0.859, 7.291], [7.876, 4.214, 12.078], [0.888, 8.255, 5.723], [6.811, 3.658, 6.154], [9.84, 7.563, 10.785], [2.287, 9.852, 11.1], [4.859, 0.7, 7.109], [10.406, 3.537, 8.806], [2.93, 7.377, 11.553], [4.412, 1.18, 14.021], [3.263, 0.778, 7.543], [5.859, 3.498, 9.053], [3.185, 4.861, 10.671], [3.914, 7.117, 8.589], [10.159, 9.804, 7.427], [4.142, 2.363, 12.929], [6.037, 6.415, 6.604], [4.265, 3.652, 8.57], [-0.185, 2.818, 17.966], [6.41, 2.353, 10.119], [1.52, 3.715, 8.895], [4.017, 6.166, 11.211], [0.844, 1.93, 6.269], [7.196, 6.24, 7.762], [6.655, 10.052, 5.412], [10.175, 5.834, 5.283], [1.058, 1.639, 10.816], [9.679, 6.159, 11.571], [2.39, 1.992, 6.832], [0.784, 7.756, 10.11], [2.497, 0.924, 10.667], [7.415, 8.677, 5.806], [9.519, 8.955, 11.556], [9.394, 3.178, 9.875], [3.067, 0.943, 9.134], [9.21, 0.554, 7.938], [8.287, 7.394, 8.181], [0.132, 1.921, 12.181], [6.299, 2.237, 5.548], [8.869, 8.301, 5.161], [2.244, 8.377, 10.463], [10.222, 1.77, 7.469], [5.735, 2.897, 12.545], [7.18, 9.972, 11.399], [6.628, 3.518, 11.323], [7.6, 8.695, 7.448], [9.05, 0.206, 9.491], [2.43, 9.941, 7.073], [9.37, 4.781, 12.493], [3.18, 8.284, 18.369], [8.353, 7.725, 16.09], [6.408, 7.938, 17.756], [5.171, 8.887, 23.637], [5.292, 4.254, 17.898], [0.344, 8.103, 18.277], [1.673, 8.89, 23.639], [7.073, 5.437, 17.779], [8.514, 3.768, 16.247], [8.444, 5.689, 15.734], [5.151, 0.336, 19.954], [3.417, 6.484, 21.635], [1.618, 2.624, 19.726], [3.605, 5.484, 17.852], [3.416, 2.486, 23.211], [8.669, 6.448, 23.596], [-0.081, 9.209, 21.826], [1.669, 3.635, 23.649], [5.227, 5.297, 19.897], [5.167, 1.193, 23.582], [6.909, 0.011, 18.004], [1.67, 10.324, 22.106], [-0.088, 1.238, 21.626], [5.171, 10.324, 22.109], [3.415, 1.234, 21.626], [1.9, 10.14, 15.976], [8.671, 10.328, 22.112], [8.671, 8.892, 23.644], [8.621, 5.256, 19.973], [3.42, 9.207, 21.82], [6.92, 1.237, 21.63], [3.421, 7.74, 23.216], [-0.106, 1.422, 19.471], [5.065, 9.41, 18.298], [-0.083, 2.486, 23.216], [8.609, 3.894, 18.305], [5.164, 3.635, 23.639], [-0.248, 6.587, 19.434], [6.843, 6.717, 19.457], [7.1, 1.242, 19.55], [6.922, 7.74, 23.216], [3.943, 2.853, 18.421], [5.168, 5.075, 22.115], [1.668, 5.076, 22.122], [3.556, 6.649, 19.474], [4.333, 7.127, 15.18], [-0.08, 7.742, 23.221], [8.667, 1.196, 23.587], [2.098, 2.902, 16.305], [1.641, 0.028, 19.869], [-0.144, 0.195, 17.785], [8.669, 5.078, 22.122], [6.923, 6.486, 21.634], [1.658, 9.593, 17.838], [8.735, 0.012, 19.963], [5.195, 7.92, 19.87], [6.92, 3.96, 21.829], [6.924, 9.209, 21.824], [1.664, 5.728, 19.851], [1.67, 6.447, 23.592], [3.404, 3.641, 13.459], [1.665, 1.193, 23.577], [-0.081, 3.962, 21.834], [5.173, 6.444, 23.587], [6.136, 7.92, 15.662], [8.546, 7.755, 19.529], [3.415, 3.957, 21.824], [6.918, 2.489, 23.216], [8.667, 3.637, 23.648], [3.234, 1.45, 19.62], [8.716, 2.51, 19.84], [-0.085, 6.489, 21.638], [3.433, 0.34, 17.971], [0.788, 1.308, 13.465], [6.951, 7.524, 12.197], [1.677, 4.082, 18.043], [6.696, 2.894, 18.473], [-0.114, 3.548, 12.338], [3.796, 1.747, 16.215], [6.384, 8.889, 13.955], [3.377, 9.224, 14.393], [6.717, 5.984, 14.822], [-0.404, 5.439, 17.794], [0.183, 1.72, 15.737], [8.704, 9.123, 17.9], [5.007, 9.587, 16.245], [6.789, 0.611, 13.503], [4.668, 5.139, 14.502], [5.015, 5.999, 12.412], [5.084, 3.608, 16.035]]}, "notes_on_the_results": {"known_limit": "Where our DFT code holds a lanthanide's 4f shell in the core, it uses pslibrary's PAW files with an added f projector. That projector was set by agreement with VASP, so a repeat in VASP isn't wholly independent. "}, "run_times": ["melt and quench of 2 cells with the learned potential PET-MAD, 64 runs (162 atoms): 2,756 to 5,917 s each on 4 vCPUs (AMD EPYC, Intel Xeon).", "r²SCAN relaxation in our DFT code, 128 runs (162 atoms): 117 to 657 s each on 16 vCPUs (AMD EPYC, Intel Xeon).", "HSE06 single point in our DFT code, 3 runs (162 atoms): 577 to 1,061 s each on 16 vCPUs (AMD EPYC, Intel Xeon)."]}